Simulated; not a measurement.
{"formula": "Pd(AsF6)2", "space_group": "P-1", "property": "effective masses", "method": {"name": "r²SCAN+rVV10 without spin–orbit coupling or phonons, as the bare bands' conductivity masses, averaged over each edge's carriers at 300 K", "program": "The DFT code and BoltzTraP2 26.3.1"}, "notes": ["A carrier's mass is the harmonic mean over directions.", "The distance to the next band is the least at one k-point, among the states within 0.1 eV of the edge.", "The moments are held in their order, which a real crystal may have lost at 300 K. Another order, even of nearly the same energy, can halve or double a heavy mass.", "Values are capped at 50 mₑ. A heavier mass is only rough, and the interpolation's noise can make it far too light.", "The remaining notes are on the crystal's structure and ground state.", "Without a U, the gap in r²SCAN+rVV10 of a compound with moments on an open d shell can be several times too narrow.", "r²SCAN+rVV10 can choose the wrong magnetic order, or give one to a crystal that really has none."], "caution": "Some of these results are doubtful; see the notes after them.", "values": {"electron_mass_mₑ": 25, "electron_masses_by_direction_mₑ": {"along a": 9.3, "at 25° from the normal to the ac plane": "over 50", "at 25° from c": "over 50"}, "electron_mass_within_layers_mₑ": 18, "electron_density_of_states_mass_mₑ": 15, "effective_density_of_conduction_states_at_300_K_per_cm3": 1.5e+21, "distance_to_the_next_conduction_band_of_its_spin_eV": 0.0, "hole_mass_mₑ": 16, "hole_masses_by_direction_mₑ": {"at 19° from the normal to the ac plane": 7.0, "at 7° from a": 26, "normal to the ab plane": "over 50"}, "hole_mass_within_layers_mₑ": 11, "hole_density_of_states_mass_mₑ": 15, "effective_density_of_valence_states_at_300_K_per_cm3": 1.5e+21, "distance_to_the_next_valence_band_of_its_spin_eV": 0.0}, "structure": {"cell": {"a": 4.863, "b": 5.332, "c": 8.385, "alpha": 105.23, "beta": 90.36, "gamma": 117.65}, "sites": [["Pd", "1a", 0, 0, 0], ["As", "2i", 0.2461, 0.487, 0.7352], ["F", "2i", -0.0205, 0.2812, 0.8583], ["F", "2i", 0.0201, 0.732, 0.4386], ["F", "2i", 0.0624, 0.716, 0.7803], ["F", "2i", 0.4203, 0.2711, 0.721], ["F", "2i", 0.4872, 0.2767, 0.357], ["F", "2i", 0.5082, 0.2775, 0.0643]], "relaxed_in": "r²SCAN+rVV10", "starting_structure": "a calculated one from the Materials Cloud three-dimensional crystals database, as copied in the data set Massive Atomic Diversity"}, "ground_state": {"method": "r²SCAN+rVV10", "program": "dft", "energy_above_hull_meV_per_atom": 0, "magnetic_order": "antiferromagnetic"}, "notes_on_the_results": {"notes": ["Electrons: 9.30 mₑ along a, 140 at 25° from the normal to the ac plane and 190 at 25° from c, with a harmonic mean of 25.0. Within the layers the mass runs from 9.30 mₑ along a to 160 at 17° from the normal to the ac plane, with a harmonic mean of 17.6, or 15.7 with the heavier counted as 50. Their density-of-states mass, with all bands and valleys, is 15.0 mₑ. At the edge's own wavevector, the next band of its spin lies 0.10 eV higher. Among the states within 0.1 eV of the edge, that vertical distance falls to zero.", "Holes: 7.00 mₑ at 19° from the normal to the ac plane, 26.2 at 7° from a and 210 normal to the ab plane, with a harmonic mean of 16.1. Within the layers the mass runs from 7.00 mₑ at 19° from the normal to the ac plane to 26.2 at 7° from a, with a harmonic mean of 11.0. Their density-of-states mass, with all bands and valleys, is 15.2 mₑ. At the edge's own wavevector, the next band of its spin lies 0.07 eV lower. Among the states within 0.1 eV of the edge, that vertical distance falls to zero.", "The gap of these bands, 2.47 eV, is well under HSE06's, 4.29, so their edges may be other states than the real ones, or have other shapes.", "The magnetic cell is twice as large as the crystal's primitive cell. That folds the bands, so the next band can be the same one, brought from another wavevector."], "on_the_method": {"known_error": "We have no test on magnets or on bands as narrow as its electrons' and holes', whose masses depend strongly on the functional, and whose real carriers often hop as small polarons."}}, "run_times": {"this_property": ["r²SCAN+rVV10 single point with band energies, 4 runs (30 atoms, 128 k-points, spin-polarised): from 69 s (bands at 82 k-points) to 2.4 min (bands at 320 k-points) on 16 vCPUs (AMD EPYC), summing to 7.1 min.", "BoltzTraP2, band interpolation and Boltzmann transport (30 atoms, 14 bands, 344 irreducible k-points): 5 s on 4 vCPUs (Intel Xeon).", "Together these used 1.9 vCPU-hours."]}}